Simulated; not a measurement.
{"formula": "Ba2InSnS5", "space_group": "Cmc2_1", "property": "Mössbauer parameters", "of": {"nucleus": "119Sn"}, "method": {"name": "r²SCAN+rVV10", "program": "dft", "known_error": "In our tests its isomer shifts missed 27 measured ones by 0.12 mm/s on average, and its splittings were typically a quarter off, and too large for tin(II)."}, "notes": ["The parameters are for atoms at rest. Velocities are for the γ ray of 23.87 keV. The splitting has the sign of eQVzz, for the excited level's tabulated quadrupole moment Q of −132 mb (Stone, IAEA, INDC(NDS)-0833, 2021).", "The isomer shift is against CaSnO₃ or SnO₂, from the density at the nucleus by a straight line that is fitted to the measured shifts of 27 sites. How well it ranks similar crystals hasn't been tested.", "Spin–orbit coupling is left out, which can move the gradients at and beside In and Sn. In our tests it moved some heavy elements' by next to nothing, and Bi's in Bi₂Se₃ by over half.", "Where the asymmetry is near 1, the signs and Vzz's axis say little."], "structure": {"cell": {"a": 4.364, "b": 17.847, "c": 12.228}, "sites": [["Ba", "4a", 0, 0.1179, 0], ["Ba", "4a", 0, 0.1283, 0.377], ["In", "4a", 0, 0.2194, 0.6618], ["Sn", "4a", 0, 0.4398, 0.2316], ["S", "4a", 0, 0.0485, 0.6392], ["S", "4a", 0, 0.2928, 0.0317], ["S", "4a", 0, 0.31, 0.311], ["S", "4a", 0, 0.3576, 0.6854], ["S", "4a", 0, 0.4997, 0.4095]], "relaxed_in": "r²SCAN+rVV10", "starting_structure": "a calculated one from the Alexandria database"}, "values": {"sites": {"Sn": {"isomer_shift_mm_per_s": 2.17, "quadrupole_splitting_mm_per_s": 1.0, "Vzz_1e21_V_per_m2": -11.0, "asymmetry": 0.81, "Vzz_axis": "at 18° to its shortest bond (to S)"}}}, "ground_state": {"method": "r²SCAN+rVV10", "program": "dft", "energy_above_hull_meV_per_atom": 77, "magnetic_order": "none"}, "notes_on_the_results": {"notes": ["By Löwdin's projections, Sn's valence shell holds 1.38 s and 1.94 p electrons, of which the p orbital along the axis of Vzz holds 0.70 electrons, and the two across it 0.62 each on average. These counts move charge from anions to cations, so they compare only between sites with like neighbours, and to about 0.03 electron. In our tests an imbalance of under 0.2 electron followed the gradient poorly. In a few test crystals an s electron was worth about +3.6 mm/s of shift, and a p electron −0.4."]}, "run_times": {"this_property": ["r²SCAN+rVV10 single point with electric field gradients, 2 runs (18 atoms): 25 s (180 k-points) and 41 s (432 k-points) on 16 vCPUs (AMD EPYC).", "r²SCAN+rVV10 single point (18 atoms, 180 k-points): 37 s on 16 vCPUs (AMD EPYC).", "Together these used 27 vCPU-minutes."]}}